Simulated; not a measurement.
{"formula": "CuV2O6", "space_group": "C2/c", "property": "magnetic ordering temperature, exchange couplings and magnons", "method": {"name": "r²SCAN+U (U = 3 eV on Cu and 1 eV on V) fit to collinear orders' energies, with a classical Monte Carlo", "program": "The DFT code and UppASD 6.0.2", "known_error": "Our tests had too few crystals with such spins to give its error."}, "notes": ["These values belong to the calculated collinear order, which may well not be the real one, and another order would have others.", "The couplings are from the energies of collinear orders, with the relaxed crystal held. 14 runs were made, in cells of up to 36 atoms. The k-meshes have 24 to 48 points.", "The Curie–Weiss temperature is much rougher than an ordering temperature, and can have the wrong sign where couplings compete.", "With the same couplings, quantum spins S would have mean-field and Curie–Weiss temperatures (S + 1)/S times as large as these classical ones.", "With a U the couplings and magnons may still be too strong. Classical spins order too low, which can hide that in the temperature.", "The remaining notes are on the crystal's structure and ground state.", "In our tests on ten oxides and oxychlorides of divalent Cu, the gap in r²SCAN with a U missed measured ones by 0.4 eV on average, and was from 1.0 too narrow to 0.4 too wide.", "r²SCAN+U can choose the wrong magnetic order, or give one to a crystal that really has none."], "caution": "Some of these results are doubtful; see the notes after them.", "values": {"neel_temperature_K": null}, "structure": {"cell": {"a": 9.692, "b": 8.643, "c": 5.917, "beta": 107.51}, "sites": [["Cu", "4e", 0, 0.0791, 0.25], ["V", "8f", 0.1991, 0.4096, 0.2299], ["O", "8f", 0.1203, 0.0847, 0.6781], ["O", "8f", 0.1371, 0.4888, 0.9407], ["O", "8f", 0.1439, 0.2283, 0.225]], "relaxed_in": "r²SCAN+U (U = 3 eV on Cu and 1 eV on V)", "starting_structure": "a calculated one from the Alexandria database"}, "ground_state": {"method": "r²SCAN+U", "program": "dft", "energy_above_hull_meV_per_atom": 7, "magnetic_order": "antiferromagnetic", "kind_of_order_is_decided_in_this_method": false}, "notes_on_the_results": {"notes": ["The fit is too poor for any of the figures below to be given as a value. Such a misfit comes from couplings of more than two spins, from orbitals that are filled differently in different orders, or from longer couplings than could be fitted.", "They are fitted to E = −Σ J e·e over pairs of unit vectors, so a positive J favours parallel spins. There are 5 couplings, out to 7.0 Å, which take in those of longer bonds. Of the couplings, 3 are too small to tell from none, and taken as none. The fit misses the energies by 0.10 meV per spin, where those energies span 1.4 meV per spin. The spins are Cu 1.0 μB, by the orders' net moments.", "The chief couplings in meV, each with the first atom's number of such neighbours and how their spins lie: Cu–Cu −0.18 (2 at 3.26 Å, opposed), +0.25 (4 at 6.49 Å, parallel).", "All of one atom's couplings add up to: Cu +1.35 meV. In such a sum each counts as positive where it favours this order. In the model, parallel spins lie 0.37 meV per spin above this order, with the structure held.", "In the model this order is stable against every small turn, so no spiral, canting or other order lies lower.", "In a classical Monte Carlo (UppASD) it orders at 3.7 K, against 5.2 K in mean field. The Curie–Weiss temperature is +2.4 K.", "Magnons, by UppASD's linear spin-wave theory without anisotropy: their band is 4.7 meV wide, and long waves travel at 0.89 km/s in the fastest direction and 0.31 in the slowest.", "The remaining notes are on the crystal's structure and ground state.", "The crystal lies 7 meV per atom above another structure of this formula, one from the Materials Project in space group P-1.", "The magnetic order is undecided, since the lowest states are too close to rank with confidence.", "The gap depends on the order: in r²SCAN+U and on the same k-points, another state, with a net moment of 1.0 μB per formula unit, has a gap that is 0.12 eV narrower."]}, "run_times": {"this_property": ["r²SCAN+U single point, 2 runs (18 atoms, 48 k-points, spin-polarised): 31 to 44 s each on 4 vCPUs (AMD EPYC).", "r²SCAN+U single point, 12 runs (36 atoms, 24 k-points, spin-polarised): 19 to 39 s each on 16 vCPUs, summing to 5.1 min.", "UppASD, classical Heisenberg Monte Carlo temperature scan with the model's ground state and spin waves (2 spins and 6 couplings per cell, supercells of some thousands of spins): 19 s on 16 vCPUs (AMD EPYC).", "Together these used 91 vCPU-minutes."]}}